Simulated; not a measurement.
{"formula": "BePo", "space_group": "P6_3mc", "property": "spin–orbit splittings at the band edges", "method": {"name": "r²SCAN with spin–orbit coupling", "program": "dft", "known_error": "In our tests on 11 semiconductors with no atom heavier than tellurium, r²SCAN's split-off energies were typically 5% under the measured ones (in Carrier and Wei, arXiv:cond-mat/0403409), while its gaps are usually too narrow, and its spin splittings have had only one test against measurement (Sakano et al., arXiv:1205.3005)."}, "notes": ["The bands, and so the gap, were made self-consistent with spin–orbit coupling, with no atom moved.", "Coordinates of k are in the reciprocal axes of the conventional cell.", "The remaining notes are on the crystal's structure and ground state.", "Nearly all the compounds of Po from which the hull is built are copies of like elements' compounds, so a missing competing phase is likelier than usual.", "Without spin–orbit coupling, the gap in r²SCAN+rVV10 of a compound of Pb, Bi or Po can be far wider than the real one, as it is in PbTe and Bi₂Te₃.", "With spin–orbit coupling a gap in r²SCAN+rVV10 is usually too narrow, so it needn't be nearer the real one than the gap without."], "structure": {"cell": {"a": 4.119, "c": 6.797}, "sites": [["Be", "2b", "1/3", "2/3", 0], ["Po", "2b", "1/3", "2/3", 0.3735]], "relaxed_in": "r²SCAN+rVV10", "starting_structure": "a guess, made by putting other elements into another crystal's structure, with its cell estimated from like compounds, by learned potentials and a fit to DFT's volumes"}, "values": {"r²SCAN_gap_without_the_coupling_eV": 2.1, "r²SCAN_gap_with_the_coupling_eV": 1.29, "valence_top_at": "Γ", "conduction_bottom_at": "near k = (0.47, 0, 0.38)", "valence_spin_splitting_meV": 0, "valence_spin_splitting_coefficient_α_eV_Å": "under 0.05", "conduction_spin_splitting_meV": 3}, "ground_state": {"method": "r²SCAN+rVV10", "program": "dft", "energy_above_hull_meV_per_atom": 6, "magnetic_order": "none"}, "notes_on_the_results": {"notes": ["Without the coupling, the valence edge at Γ has three levels within 188 meV. With it, the second pair of levels there lies 161 meV lower than the first, and the third 1.48 eV lower. The closest fit to one threefold level has a split-off energy of 1.39 eV. That doesn't count as a value, since without the coupling another level lies 1.22 eV lower, and the coupling here may be strong enough to mingle the two.", "Without the coupling, the conduction edge isn't a threefold level that lies clear of the other bands, so it gets no split-off energy.", "Spins at the valence edge: the band's two branches lie within 1 meV of each other. Near Γ they have no splitting that is linear in k, or one with a coefficient under 0.05 eV Å.", "Spins at the conduction edge: the band's two branches lie 2.7 meV apart. The edge lies 0.130 Å⁻¹ from L, where time reversal makes them meet, and 147 meV lower than the band there. That is more than the splitting, so the edge has been moved by something else, and no linear coefficient describes it.", "The remaining notes are on the crystal's structure and ground state.", "The crystal lies 6 meV per atom above another structure of this formula, one built by analogy with a form of BeTe, in space group F-43m."]}, "run_times": {"this_property": ["r²SCAN single point, 2 runs (4 atoms): 5 s (144 k-points) and 13 s (486 k-points) on 4 vCPUs (Intel Xeon).", "r²SCAN single point with band energies, 4 runs (4 atoms, 144 k-points): from 6 s (bands at 15 k-points) to 9 s (bands at 65 k-points) on 4 vCPUs (Intel Xeon), summing to 29 s.", "r²SCAN+SOC single point with band energies (4 atoms, 144 k-points, with a search for the band edges over many further k-points): 50 s on 16 vCPUs (Intel Xeon).", "Together these used 16 vCPU-minutes."]}}